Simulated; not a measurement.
{"formula": "V3NiAl", "space_group": "P2_1/m", "property": "plasma frequency and Fermi velocity", "method": {"name": "r²SCAN", "program": "The DFT code and BoltzTraP2 26.3.1", "known_error": "In our tests on 28 metals, its plasma frequencies missed the measured ones by 13% in the median and were mostly too high, most of all in the magnets Fe and FeSn, at 1.7 and 2.6 times the measured."}, "notes": ["BoltzTraP2 interpolated the bands from 585 irreducible k-points. The sums over the Fermi surface are at 300 K, without spin–orbit coupling. The plasma frequency is Drude's, unscreened. All electrons are taken to have one mean free path λ, which isn't calculated. Correlations that make electrons heavier are left out.", "These are the figures of the magnetic order that is given, and can change much with that order.", "The remaining notes are on the crystal's structure and ground state.", "r²SCAN can give a metal moments that are too large, or that the real one lacks, and can choose the wrong order."], "structure": {"cell": {"a": 5.008, "b": 4.135, "c": 6.471, "beta": 103.56}, "sites": [["V", "2e", 0.0549, 0.25, 0.3464], ["V", "2e", 0.6587, 0.25, 0.5456], ["V", "2e", 0.8455, 0.25, 0.9555], ["Ni", "2e", 0.4501, 0.25, 0.1536], ["Al", "2e", 0.2682, 0.25, 0.765]], "relaxed_in": "r²SCAN", "starting_structure": "a calculated one from the Alexandria database"}, "values": {"plasma_frequency_eV": 1.74, "rms_fermi_velocity_1e5_m_per_s": 1.77, "resistivity_times_mean_free_path_1e-16_ohm_m2": 30.5, "lowest_plasma_frequency_eV": 1.12, "highest_plasma_frequency_eV": 2.13, "resistivity_times_mean_free_path_along_best_axis_1e-16_ohm_m2": 21.7, "resistivity_times_mean_free_path_along_worst_axis_1e-16_ohm_m2": 70.0}, "ground_state": {"method": "r²SCAN", "program": "dft", "energy_above_hull_meV_per_atom": 54, "magnetic_order": "antiferromagnetic"}, "notes_on_the_results": {"notes": ["The plasma frequency is 2.13 eV along b, 1.83 at 11° from the normal to the ab plane and 1.12 at 11° from a, with a root mean square of 1.74. On their own k-mesh, these sums have 0.48 states per eV and atom at the Fermi level.", "The resistivity times λ is 21.7 × 10⁻¹⁶ Ω m² along b, 26.3 at 11° from the normal to the ab plane and 70.0 at 11° from a, with a harmonic mean of 30.5."]}, "run_times": {"this_property": ["r²SCAN single point with band energies, 6 runs (20 atoms, 320 k-points, spin-polarised): from 55 s (bands at 84 k-points) to 99 s (bands at 320 k-points) on 16 vCPUs (AMD EPYC), summing to 7.4 min.", "BoltzTraP2, band interpolation and Boltzmann transport, 3 runs (20 atoms, 22 bands): from 5 s (84 irreducible k-points) to 6 s (585 irreducible k-points) on 4 vCPUs (AMD EPYC), summing to 16 s.", "Together these used 2.0 vCPU-hours."]}}